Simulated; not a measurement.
{"formula": "Ba9Ta2(N3)N9", "space_group": "P-1", "property": "electric field gradients and quadrupole couplings", "method": {"name": "r²SCAN", "program": "dft", "known_error": "In our tests on 74 crystals, 83 quadrupole couplings of various elements lay typically 10% from the measured ones, and within 25% four times in five, though small ones can be far off."}, "notes": ["The gradients are for atoms at rest. Vzz is the tensor's principal value of largest size. A coupling is the size of eQVzz/h, for the isotope's tabulated quadrupole moment Q (Stone, IAEA, INDC(NDS)-0833, 2021). A site's number counts its element's sites in the structure's order.", "Spin–orbit coupling is left out, which can move the gradients at and beside Ta. In our tests it moved some heavy elements' by next to nothing, and Bi's in Bi₂Se₃ by over half.", "The remaining notes are on the crystal's structure and ground state.", "r²SCAN makes azides too stable beside N₂. So an azide can seem stable though the real one would release energy by giving off N₂.", "The gap in r²SCAN is typically 20 to 30% too narrow, by our tests."], "caution": "Some of these results are doubtful; see the notes after them.", "values": {"sites": {"Ba1": {"Vzz_1e21_V_per_m2": 13.7, "asymmetry": 0.75, "isotope": "137Ba", "quadrupole_coupling_size_MHz": 78.0, "highest_NQR_line_MHz": 42.5}, "Ba2": {"Vzz_1e21_V_per_m2": -11.1, "asymmetry": 0.6, "isotope": "137Ba", "quadrupole_coupling_size_MHz": 63.3, "highest_NQR_line_MHz": 33.5}, "Ba3": {"Vzz_1e21_V_per_m2": 13.9, "asymmetry": 0.61, "isotope": "137Ba", "quadrupole_coupling_size_MHz": 79.5, "highest_NQR_line_MHz": 42.1}, "Ba4": {"Vzz_1e21_V_per_m2": -13.9, "asymmetry": 0.33, "isotope": "137Ba", "quadrupole_coupling_size_MHz": 79.6, "highest_NQR_line_MHz": 40.5}, "Ba5": {"Vzz_1e21_V_per_m2": -22.0, "asymmetry": 0.67, "isotope": "137Ba", "quadrupole_coupling_size_MHz": 125, "highest_NQR_line_MHz": 67.3}, "Ba6": {"Vzz_1e21_V_per_m2": 19.3, "asymmetry": 0.88, "isotope": "137Ba", "quadrupole_coupling_size_MHz": 110, "highest_NQR_line_MHz": 61.7}, "Ba7": {"Vzz_1e21_V_per_m2": 12.5, "asymmetry": 0.83, "isotope": "137Ba", "quadrupole_coupling_size_MHz": 71.5, "highest_NQR_line_MHz": 39.6}, "Ba8": {"Vzz_1e21_V_per_m2": -14.8, "asymmetry": 0.14, "isotope": "137Ba", "quadrupole_coupling_size_MHz": 84.3, "highest_NQR_line_MHz": 42.3}, "Ba9": {"Vzz_1e21_V_per_m2": 10.3, "asymmetry": 0.31, "isotope": "137Ba", "quadrupole_coupling_size_MHz": 58.6, "highest_NQR_line_MHz": 29.8}, "Ta1": {"Vzz_1e21_V_per_m2": 6.53, "asymmetry": 0.26, "isotope": "181Ta", "quadrupole_coupling_size_MHz": 501, "highest_NQR_line_MHz": 107}, "Ta2": {"Vzz_1e21_V_per_m2": -11.3, "asymmetry": 0.48, "isotope": "181Ta", "quadrupole_coupling_size_MHz": 869, "highest_NQR_line_MHz": 182}, "N1": {"Vzz_1e21_V_per_m2": -2.52, "asymmetry": 0.13, "Vzz_axis": "towards a neighbouring Ta", "isotope": "14N", "quadrupole_coupling_size_MHz": 1.25, "highest_NQR_line_MHz": 0.976}, "N2": {"Vzz_1e21_V_per_m2": 1.23, "asymmetry": 0.96, "Vzz_axis": "at 75° to its shortest bond (to Ta)", "isotope": "14N", "quadrupole_coupling_size_MHz": 0.608, "highest_NQR_line_MHz": 0.602}, "N3": {"Vzz_1e21_V_per_m2": 4.09, "asymmetry": 0.14, "Vzz_axis": "towards a neighbouring N", "isotope": "14N", "quadrupole_coupling_size_MHz": 2.02, "highest_NQR_line_MHz": 1.59}, "N4": {"Vzz_1e21_V_per_m2": 2.35, "asymmetry": 0.96, "Vzz_axis": "at 79° to its shortest bond (to Ta)", "isotope": "14N", "quadrupole_coupling_size_MHz": 1.16, "highest_NQR_line_MHz": 1.15}, "N5": {"Vzz_1e21_V_per_m2": -0.99, "asymmetry": 0.08, "Vzz_axis": "towards a neighbouring N", "isotope": "14N", "quadrupole_coupling_size_MHz": 0.487, "highest_NQR_line_MHz": 0.375}, "N6": {"Vzz_1e21_V_per_m2": -2.14, "asymmetry": 0.16, "Vzz_axis": "towards a neighbouring Ta", "isotope": "14N", "quadrupole_coupling_size_MHz": 1.06, "highest_NQR_line_MHz": 0.835}, "N7": {"Vzz_1e21_V_per_m2": -2.03, "asymmetry": 0.17, "Vzz_axis": "towards a neighbouring Ta", "isotope": "14N", "quadrupole_coupling_size_MHz": 1.0, "highest_NQR_line_MHz": 0.796}, "N8": {"Vzz_1e21_V_per_m2": -1.35, "asymmetry": 0.93, "Vzz_axis": "at 56° to its shortest bond (to Ba)", "isotope": "14N", "quadrupole_coupling_size_MHz": 0.665, "highest_NQR_line_MHz": 0.653}, "N9": {"Vzz_1e21_V_per_m2": 4.26, "asymmetry": 0.07, "Vzz_axis": "towards a neighbouring N", "isotope": "14N", "quadrupole_coupling_size_MHz": 2.1, "highest_NQR_line_MHz": 1.62}, "N10": {"Vzz_1e21_V_per_m2": -3.16, "asymmetry": 0.27, "Vzz_axis": "towards a neighbouring Ta", "isotope": "14N", "quadrupole_coupling_size_MHz": 1.56, "highest_NQR_line_MHz": 1.28}, "N11": {"Vzz_1e21_V_per_m2": -2.78, "asymmetry": 0.42, "Vzz_axis": "towards a neighbouring Ta", "isotope": "14N", "quadrupole_coupling_size_MHz": 1.37, "highest_NQR_line_MHz": 1.17}, "N12": {"Vzz_1e21_V_per_m2": -2.28, "asymmetry": 0.67, "Vzz_axis": "at 14° to its shortest bond (to Ta)", "isotope": "14N", "quadrupole_coupling_size_MHz": 1.13, "highest_NQR_line_MHz": 1.03}}}, "structure": {"cell": {"a": 8.075, "b": 9.689, "c": 12.735, "alpha": 76.99, "beta": 85.94, "gamma": 88.34}, "sites": [["Ba", "2i", 0.0118, 0.1652, 0.0863], ["Ba", "2i", 0.031, 0.8775, 0.3741], ["Ba", "2i", 0.0438, 0.5752, 0.2358], ["Ba", "2i", 0.2329, 0.8007, 0.6499], ["Ba", "2i", 0.2446, 0.4813, 0.4991], ["Ba", "2i", 0.3274, 0.9105, 0.1209], ["Ba", "2i", 0.4765, 0.2449, 0.1249], ["Ba", "2i", 0.4878, 0.4374, 0.7653], ["Ba", "2i", 0.4916, 0.1196, 0.6097], ["Ta", "2i", 0.2285, 0.1389, 0.84], ["Ta", "2i", 0.2375, 0.197, 0.3783], ["N", "2i", 0.0056, 0.8635, 0.116], ["N", "2i", 0.0491, 0.3227, 0.4084], ["N", "2i", 0.1787, 0.5739, 0.8868], ["N", "2i", 0.2281, 0.1216, 0.2469], ["N", "2i", 0.2319, 0.5524, 0.9728], ["N", "2i", 0.2368, 0.0305, 0.497], ["N", "2i", 0.2521, 0.2936, 0.7111], ["N", "2i", 0.2856, 0.69, 0.324], ["N", "2i", 0.2901, 0.535, 0.0572], ["N", "2i", 0.2927, 0.9559, 0.8038], ["N", "2i", 0.3569, 0.177, 0.9555], ["N", "2i", 0.4447, 0.2985, 0.378]], "relaxed_in": "r²SCAN", "starting_structure": "a calculated one from the Alexandria database"}, "ground_state": {"method": "r²SCAN", "program": "dft", "energy_above_hull_meV_per_atom": 44, "magnetic_order": "none"}, "notes_on_the_results": {"notes": ["By Löwdin's projections, N10's p orbital along the axis of Vzz holds 1.44 electrons, and the two across it 1.38 each on average; N3's p orbital along the axis of Vzz holds 1.16 electrons, and the two across it 1.32 each on average; N9's p orbital along the axis of Vzz holds 1.16 electrons, and the two across it 1.33 each on average. These counts move charge from anions to cations, so they compare only between sites with like neighbours, and to about 0.03 electron. In our tests an imbalance of under 0.2 electron followed the gradient poorly.", "Where the asymmetry is near 1, Vzz's sign and axis say little."]}, "run_times": {"this_property": ["r²SCAN single point with electric field gradients (46 atoms, 48 k-points): 53 s on 16 vCPUs (AMD EPYC).", "r²SCAN single point (46 atoms, 48 k-points): 42 s on 16 vCPUs (AMD EPYC).", "Together these used 25 vCPU-minutes."]}}